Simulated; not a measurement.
{"formula": "HfAg3", "space_group": "P4/nmm", "property": "relaxed structure and formation energy", "method": {"name": "r²SCAN", "program": "dft", "known_error": "On alloys and other crystals with few anions or none in our tests, it missed measured formation enthalpies by 0.05 eV per atom and volumes by 1.5% on average. Its competing phases and elements may have used any of our builds. Put on one zero, their energies agreed within 0.13 meV per atom in nine of ten, but about one magnetic run in fifty ended in another state."}, "notes": ["A learned potential took the relaxation's first steps, and DFT finished it. No distortion of lower symmetry was looked for, except any that an order of spins or orbitals brings, so the crystal may be unstable against one.", "The values with spin–orbit coupling rest on a further run, with no atom moved. All the others leave it out.", "The hull is built from a list of measured and predicted phases of these elements, in the same method. Most of those were relaxed by a learned potential and then loosely by DFT, which in a few left the potential's cell as it was.", "In our tests the cohesive energies of 22 transition metals missed by 0.4 eV per atom on average, and a compound carries its elements' errors in proportion.", "The states at the Fermi level are averaged over about 0.1 eV.", "A label such as Ag1 counts that element's sites, in the structure's order.", "The formation energy is relative to hcp Hf and fcc Ag."], "caution": "Some of these results are doubtful; see the notes after them.", "values": {"formation_energy_eV_per_atom": -0.019, "energy_above_hull_meV_per_atom": 36, "cohesive_energy_eV_per_atom": 3.76, "band_gap_eV": 0.0, "states_at_fermi_level_per_eV_per_atom": 0.39, "unenhanced_sommerfeld_coefficient_mJ_per_K2_per_mol_of_atoms": 0.91, "density_g_per_cm3": 11.23, "volume_Å3_per_atom": 18.57, "magnetic_order": "none", "formation_energy_with_spin_orbit_eV_per_atom": -0.019, "band_gap_with_spin_orbit_eV": 0.0, "states_at_fermi_level_with_spin_orbit_per_eV_per_atom": 0.39, "dimensions_of_bonding": 3, "is_polar": false, "nearest_neighbours_Å": {"Ag–Ag": 2.87, "Hf–Hf": 3.03}, "neighbours": {"Hf": "8 Hf (4 at 3.03 and 4 at 3.05 Å) and 4 Ag at 3.05 Å [cuboctahedron]", "Ag1": "12 Ag (4 at 2.87, 4 at 2.89 and 4 at 3.05 Å) [cuboctahedron]", "Ag2": "12 Ag (4 at 2.87, 4 at 2.88 and 4 at 3.05 Å) [cuboctahedron]", "Ag3": "8 Ag (4 at 2.89 and 4 at 3.05 Å) and 4 Hf at 3.05 Å [cuboctahedron]"}, "lowest_mixture_of_other_formulas": [{"formula": "HfAg", "space_group": "P4/nmm", "share_of_atoms": 0.5, "formation_energy_eV_per_atom": -0.11, "structure_is_from": "the Materials Project"}, {"formula": "Ag", "share_of_atoms": 0.5}], "energy_above_that_mixture_meV_per_atom": 36}, "structure": {"origin_choice": 2, "cell": {"a": 3.05, "c": 15.968}, "sites": [["Hf", "2c", 0.25, 0.25, 0.0667], ["Ag", "2c", 0.25, 0.25, 0.3218], ["Ag", "2c", 0.25, 0.25, 0.5596], ["Ag", "2c", 0.25, 0.25, 0.7985]], "relaxed_in": "r²SCAN", "before_relaxation": {"source": "a calculated one from the Alexandria database", "space_group": "P4/nmm", "origin_choice": 2, "cell": {"a": 3.038, "c": 16.562}, "sites": [["Hf", "2c", 0.25, 0.25, 0.0645], ["Ag", "2c", 0.25, 0.25, 0.3191], ["Ag", "2c", 0.25, 0.25, 0.5604], ["Ag", "2c", 0.25, 0.25, 0.8031]]}}, "notes_on_the_results": {"notes": ["Learned potentials relaxed some other structures of this formula and put them higher, and DFT didn't calculate them, so one may still be lower. The nearest is in space group Pmmn, and is estimated to lie about 40 meV per atom higher.", "The relaxed crystal is itself among the listed phases, one from Alexandria.", "No lower state came from starting with parallel or opposed spins."]}, "run_times": {"relaxation_and_ground_state": ["The learned potential PET-MAD, first guess at the structure, which DFT may not use (8 atoms): 12 s on 4 vCPUs (Intel Xeon).", "r²SCAN single point, 10 runs: from 5 s (8 atoms, 256 k-points, light settings) to 81 s (16 atoms, 128 k-points, spin-polarised, light settings) on 4 vCPUs, summing to 4.7 min.", "r²SCAN relaxation (8 atoms, 288 k-points, 5 steps): 12 s on 4 vCPUs (AMD EPYC 9R45).", "r²SCAN relaxation (8 atoms, 576 k-points, 4 steps): 19 s on 16 vCPUs (AMD EPYC).", "r²SCAN single point with band energies (8 atoms, 324 k-points, bands at 162 k-points): 32 s on 4 vCPUs (Intel Xeon 6975P-C).", "r²SCAN single point with density of states (8 atoms, 162 k-points, 1,296-point k-mesh for the density of states): 30 s on 4 vCPUs (Intel Xeon Platinum 8375C).", "r²SCAN+SOC single point with density of states (8 atoms, 162 k-points, 1,296-point k-mesh for the density of states): 24 s on 16 vCPUs (AMD EPYC).", "Together these used 36 vCPU-minutes."]}}